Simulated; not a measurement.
{"formula": "ZnFeO(PO4)", "space_group": "Cc", "property": "electronic permittivity and Born charges", "method": {"name": "HSE06 perturbation theory, with the ions held, on the structure from r²SCAN+U (U = 2.5 eV on Fe), in its magnetic order and averaged over that order's domains", "program": "dft", "known_error": "In our tests of HSE06 on 15 magnetic insulators, beside four in which it gave no value or didn't finish, the electronic permittivity was typically 6% from the measured one, and no crystal's mean error was much over 10%, except in two compounds of Eu, whose values were 20 and 51% too high."}, "notes": ["The indices and the reflectance, at normal incidence, hold well below the gap and above the vibrations, and the polarisability is by Clausius and Mossotti's relation. A single permittivity is a mean over directions, and the single index and the reflectance follow from the mean electronic permittivity. The principal indices are listed lowest first, and the birefringence is their spread.", "Tensors have x along a and y in the plane of a and b, and a Born tensor is that of the atom at its site's listed position, with a row for each direction of the field. An element's sites are numbered in the structure's order.", "The structure's stability wasn't tested in HSE06.", "The remaining notes are on the crystal's structure and ground state.", "In our tests on oxides, the gap in r²SCAN with a U missed measured ones by 0.5 eV on average, and was about as often too wide as too narrow.", "r²SCAN+U can choose the wrong magnetic order, or give one to a crystal that really has none."], "values": {"electronic_permittivity": 3.56, "refractive_index": 1.89, "principal_refractive_indices": [1.768, 1.873, 2.009], "birefringence": 0.241, "reflectance_below_the_gap": 0.094, "electronic_polarisability_Å3_per_formula_unit": 10.2, "electronic_permittivity_tensor": [[3.32, 0, -0.37], [0, 3.51, 0], [-0.37, 0, 3.84]], "born_charges_e": [{"site": "Zn", "mean": 2.22, "tensor": [[1.8, 0.02, -0.21], [0.02, 2.7, -0.03], [-0.21, -0.04, 2.16]]}, {"site": "Fe", "mean": 4.14, "tensor": [[3.99, -0.12, -0.65], [0.04, 3.57, 0.48], [-0.56, 0.52, 4.88]]}, {"site": "P", "mean": 3.83, "tensor": [[3.51, -0.03, -0.12], [0.07, 4.29, -0.07], [-0.33, 0.04, 3.68]]}, {"site": "O1", "mean": -2.4, "tensor": [[-1.81, 0.01, 1.22], [0, -1.92, 0], [1.2, 0, -3.47]]}, {"site": "O2", "mean": -1.94, "tensor": [[-1.41, -0.41, 0.56], [-0.44, -2.36, 0.79], [0.57, 0.75, -2.05]]}, {"site": "O3", "mean": -1.95, "tensor": [[-2.31, 0.36, -0.72], [0.41, -2.03, 0.23], [-0.67, 0.21, -1.51]]}, {"site": "O4", "mean": -1.95, "tensor": [[-2.33, 0.34, -0.71], [0.43, -2.04, 0.3], [-0.65, 0.32, -1.49]]}, {"site": "O5", "mean": -1.95, "tensor": [[-1.44, -0.37, 0.64], [-0.37, -2.21, 0.65], [0.65, 0.67, -2.2]]}]}, "structure": {"cell": {"a": 7.364, "b": 8.032, "c": 7.07, "beta": 117.69}, "sites": [["Zn", "4a", 0, 0.188, 0], ["Fe", "4a", 0.002, 0.495, 0.2713], ["P", "4a", 0.0026, 0.1402, 0.5211], ["O", "4a", 0.0026, 0.4178, 0.02], ["O", "4a", 0.0229, 0.2494, 0.355], ["O", "4a", 0.1828, 0.0135, 0.6232], ["O", "4a", 0.3208, 0.4847, 0.9152], ["O", "4a", 0.4831, 0.2532, 0.1913]], "relaxed_in": "r²SCAN+U (U = 2.5 eV on Fe)", "starting_structure": "a calculated one from the Materials Project"}, "ground_state": {"method": "r²SCAN+U", "program": "dft", "energy_above_hull_meV_per_atom": 38, "magnetic_order": "antiferromagnetic"}, "notes_on_the_results": {"notes": ["The remaining notes are on the crystal's structure and ground state.", "The crystal's relaxation began in space group P1 with 16 atoms in the primitive cell, and ended within 0.03 Å of the higher symmetry of space group Cc."]}, "run_times": {"this_property": ["HSE06 single point (32 atoms, 18 k-points, spin-polarised): 39 s on 16 vCPUs (AMD EPYC).", "HSE06 DFPT permittivity and Born charges with their ground state (32 atoms, 18 k-points, further k-points of its own for the field's response, spin-polarised): 13 min on 32 vCPUs (AMD EPYC).", "Together these used 7.0 vCPU-hours."]}}